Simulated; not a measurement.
{"formula": "Ir2TiGe", "space_group": "I4/mmm", "property": "Mössbauer parameters", "of": {"nucleus": "193Ir"}, "method": {"name": "r²SCAN", "program": "dft", "known_error": "These runs use's own PAW data, which differ from the ground state's."}, "notes": ["Spin–orbit coupling is left out, which can move the gradients at and beside Ir. In our tests it moved some heavy elements' by next to nothing, and Bi's in Bi₂Se₃ by over half."], "values": {"sites": {"Ir": {"isomer_shift_mm_per_s": -0.2, "quadrupole_splitting_mm_per_s": 0.63, "Vzz_1e21_V_per_m2": 4.1, "asymmetry": 0, "Vzz_axis": "along c"}}}, "structure": {"cell": {"a": 3.975, "c": 7.283}, "sites": [["Ir", "4d", 0, 0.5, 0.25], ["Ti", "2a", 0, 0, 0], ["Ge", "2b", 0, 0, 0.5]], "relaxed_in": "r²SCAN", "starting_structure": "a calculated one from the Alexandria database"}, "ground_state": {"method": "r²SCAN", "program": "dft", "energy_above_hull_meV_per_atom": 50, "magnetic_order": "none"}, "notes_on_the_results": {"notes": ["The parameters are for atoms at rest. Velocities are for the γ ray of 73 keV. The splitting has the sign of eQVzz, for the ground level's tabulated quadrupole moment Q of +751 mb (Stone, IAEA, INDC(NDS)-0833, 2021).", "By Löwdin's projections in the DFT code, Ir's d orbitals hold 8.07 electrons, and dxy + dx²−y² − (dxz + dyz)/2 − dz² is −0.12, with z along the axis of Vzz. These counts move charge from anions to cations, so they compare only between sites with like neighbours, and to about 0.03 electron. A positive imbalance makes Vzz more positive, but uneven p orbitals, which aren't counted, often outweigh it.", "The isomer shift is against Ir metal, from the density at the nucleus by a straight line that is fitted to the measured shifts of 7 sites. So few sites make the known error itself unsure, and five of them are complex ions, which we calculated in salts of our own choice."]}, "run_times": {"this_property": ["r²SCAN single point with electric field gradients (4 atoms, 18,000 k-points): 2.3 min on 4 vCPUs (Intel Xeon).", "r²SCAN single point with electric field gradients on a coarser k-mesh as a check (4 atoms, 6,912 k-points): 26 s on 4 vCPUs (Intel Xeon).", "r²SCAN single point (4 atoms, 3,888 k-points): 18 s on 4 vCPUs (AMD EPYC).", "Together these used 12 vCPU-minutes."]}}